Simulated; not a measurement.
{"formula": "Ca2PbGeCl8", "space_group": "P2/m", "property": "effective masses", "method": {"name": "r²SCAN+rVV10 without spin–orbit coupling or phonons, as the bare bands' conductivity masses, averaged over each edge's carriers at 300 K", "program": "The DFT code and BoltzTraP2 26.3.1", "known_error": "Without spin–orbit coupling, masses in compounds of Tl, Pb, Bi, Po or At can be far off, and in our tests on two lead chalcogenides were about four times the measured ones or more."}, "notes": ["A carrier's mass is the harmonic mean over directions.", "The distance to the next band is the least at one k-point, among the states within 0.1 eV of the edge.", "Spin–orbit coupling on its heavy atoms can change the masses markedly.", "Coordinates of k are in the reciprocal axes of the conventional cell.", "The remaining notes are on the crystal's structure and ground state.", "Without spin–orbit coupling, the gap in r²SCAN+rVV10 of a halide of Tl or Pb is typically about 10% too narrow.", "With spin–orbit coupling a gap in r²SCAN+rVV10 is usually too narrow, so it needn't be nearer the real one than the gap without."], "structure": {"cell": {"a": 6.202, "b": 8.291, "c": 6.491, "beta": 90.1}, "sites": [["Ca", "2i", 0, 0.2566, 0], ["Pb", "1g", 0.5, 0, 0.5], ["Ge", "1h", 0.5, 0.5, 0.5], ["Cl", "2m", 0.236, 0, 0.1386], ["Cl", "2n", 0.2462, 0.5, 0.1617], ["Cl", "4o", 0.2524, 0.2675, 0.6558]], "relaxed_in": "r²SCAN+rVV10", "starting_structure": "a calculated one from the Alexandria database"}, "values": {"electron_mass_mₑ": 0.75, "electron_masses_by_direction_mₑ": {"along b": 0.35, "at 10° from c": 1.0, "at 10° from the normal to the bc plane": 8.0}, "electron_density_of_states_mass_mₑ": 1.4, "effective_density_of_conduction_states_at_300_K_per_cm3": 4.2e+19, "conduction_bottom_at": "zone-boundary point k = (0.5, 0, 0)", "distance_to_the_next_conduction_band_eV": 0.39, "hole_mass_mₑ": 1.9, "hole_masses_by_direction_mₑ": {"at 18° from the normal to the ab plane": 0.84, "at 18° from a": 2.6, "along b": 37}, "hole_density_of_states_mass_mₑ": 3.1, "effective_density_of_valence_states_at_300_K_per_cm3": 1.3e+20, "valence_top_at": "zone-boundary point k = (0.5, 0, 0)", "distance_to_the_next_valence_band_eV": 0.35}, "ground_state": {"method": "r²SCAN+rVV10", "program": "dft", "energy_above_hull_meV_per_atom": 56, "magnetic_order": "none"}, "run_times": {"this_property": ["r²SCAN+rVV10 single point with band energies, 6 runs (12 atoms, 36 k-points): from 13 s (bands at 53 k-points) to 33 s (bands at 320 k-points) on 16 vCPUs (Intel Xeon), summing to 1.9 min.", "r²SCAN+rVV10 single point with band energies (12 atoms, 36 k-points, bands at 1 k-point): 14 s on 4 vCPUs (Intel Xeon).", "BoltzTraP2, band interpolation and Boltzmann transport (12 atoms, 4 bands, 815 irreducible k-points): 19 s on 4 vCPUs (AMD EPYC).", "Together these used 33 vCPU-minutes."]}}